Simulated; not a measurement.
{"formula": "AcPaNi2Si2", "space_group": "P-3m1", "property": "electric field gradients and quadrupole couplings", "method": {"name": "r²SCAN", "program": "our DFT code", "known_error": "In our tests on 74 crystals, 83 quadrupole couplings of various elements lay typically 10% from the measured ones, and within 25% four times in five, though small ones can be far off."}, "notes": ["The gradients are for atoms at rest. Vzz is the tensor's principal value of largest size. A coupling is the size of eQVzz/h, for the isotope's tabulated quadrupole moment Q (Stone, IAEA, INDC(NDS)-0833, 2021).", "Spin–orbit coupling is left out, which can move the gradients at and beside Pa. In our tests it moved some heavy elements' by next to nothing, and Bi's in Bi₂Se₃ by over half.", "The gradient at Ni is less sure than the known error says. In our repeats of gradients over 0.3 × 10²¹ V/m² that passed our other checks, our DFT code's and VASP's sizes differed by over a quarter at 17 of 48 sites of Ni and 12 of 44 of Ir, against 4% of all others.", "We haven't compared a gradient at Ac with measurement, so the known error doesn't cover it.", "The remaining notes are on the crystal's structure and ground state.", "Few compounds of Pa have been made, so a missing competing phase is likelier than usual.", "DFT can miss strong correlation in the 5f bands of protactinium, so the real states at the Fermi level may be quite different."], "caution": "Some of these results are doubtful; see the notes after them.", "values": {"sites": {"Ac": {"Vzz_1e21_V_per_m2": -35.7, "asymmetry": 0.0}, "Pa": {"Vzz_1e21_V_per_m2": null}, "Ni": {"Vzz_1e21_V_per_m2": 6.77, "asymmetry": 0.0, "Vzz_axis": "along c", "isotope": "61Ni", "quadrupole_coupling_size_MHz": 26.5, "highest_NQR_line_MHz": 13.3}, "Si": {"Vzz_1e21_V_per_m2": 0.84, "asymmetry": 0.0}}}, "structure": {"cell": {"a": 4.127, "c": 8.051}, "sites": [["Ac", "1a", 0, 0, 0], ["Pa", "1b", 0, 0, 0.5], ["Ni", "2d", "1/3", "2/3", 0.2911], ["Si", "2d", "1/3", "2/3", 0.7201]], "relaxed_in": "r²SCAN", "starting_structure": "a calculated one from the Alexandria database"}, "ground_state": {"method": "r²SCAN", "program": "our DFT code", "energy_above_hull_meV_per_atom": 8, "magnetic_order": "none"}, "notes_on_the_results": {"notes": ["In 10²¹ V/m², Vzz comes out as +7.85 (asymmetry 0.00) at Pa. That isn't given as a value, since the f shell may be partly filled, and this calculation can't be relied on for which of its orbitals are filled.", "By Löwdin's projections, Ni's d orbitals hold 8.80 electrons, and dxy + dx²−y² − (dxz + dyz)/2 − dz² is −0.10, with z along the axis of Vzz. These counts move charge from anions to cations, so they compare only between sites with like neighbours, and to about 0.03 electron. A positive imbalance makes Vzz more positive, but uneven p orbitals, which aren't counted, often outweigh it.", "At Ac and Si, a coarser mesh of k-points may change the gradient by up to a quarter, or by 0.04 × 10²¹ V/m² where it is small."]}, "run_times": {"this_property": ["Our DFT code, r²SCAN single point with electric field gradients (6 atoms, 4,000 k-points): 55 s on 16 vCPUs (Intel Xeon).", "Our DFT code, r²SCAN single point with electric field gradients (6 atoms, 1,944 k-points): 94 s on 4 vCPUs (Intel Xeon).", "Our DFT code, r²SCAN single point (6 atoms, 882 k-points): 46 s on 4 vCPUs (Intel Xeon).", "Together these used 24 vCPU-minutes."]}}